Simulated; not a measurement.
{"formula": "Nb2Pt9Al", "space_group": "P4/mmm", "property": "Bader charges", "method": {"name": "r²SCAN, with Bader's analysis of the density", "program": "our DFT code", "known_error": "In our tests on over 100 crystals, our DFT code's and VASP's mean charges of an element differed by 0.01 e in the median, and by about 0.3 e at most, in perchlorates, where our DFT code's match a calculation with all the electrons."}, "notes": ["Sites are numbered by element in the order of the structure's list, and are given only where an element's atoms differ by 0.05 e or more.", "A Bader charge is not an oxidation state: in a salt it's usually smaller, and in an alloy it also counts how the atoms share the space.", "Our own script averages the atoms' charges, and gives any maximum of the density on a bond between two like atoms of a non-metal or metalloid to those atoms.", "Electrons between the atoms, as in an electride, count as an atom's unless the density has a maximum there.", "The values leave out spin–orbit coupling."], "values": {"mean_charges_e": {"Nb": 1.71, "Pt": -0.61, "Al": 2.05}, "charges_of_unlike_sites_e": {"Pt1": -0.78, "Pt2": -0.54, "Pt3": -0.55, "Pt4": -0.63}, "mean_basin_volumes_Å3": {"Nb": 11.6, "Pt": 17.3, "Al": 5.9}}, "structure": {"cell": {"a": 3.945, "c": 11.87}, "sites": [["Nb", "2g", 0, 0, 0.3277], ["Pt", "1c", 0.5, 0.5, 0], ["Pt", "2e", 0, 0.5, 0.5], ["Pt", "2h", 0.5, 0.5, 0.3332], ["Pt", "4i", 0, 0.5, 0.1665], ["Al", "1a", 0, 0, 0]], "relaxed_in": "r²SCAN", "starting_structure": "a calculated one from the Alexandria database"}, "ground_state": {"method": "r²SCAN", "program": "our DFT code", "energy_above_hull_meV_per_atom": 56, "magnetic_order": "none"}, "run_times": {"this_property": ["Our DFT code, r²SCAN single point with Bader charges (12 atoms, 486 k-points): 46 s on 4 vCPUs (Intel Xeon)."]}}